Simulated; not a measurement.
{"formula": "KLiZnO2", "space_group": "C2/m", "property": "infrared spectrum", "method": {"name": "r²SCAN, from the harmonic vibrations at Γ and the Born charges", "program": "dft", "known_error": "In our tests of r²SCAN on 200 measured infrared and Raman lines of 41 crystals, half of the frequencies were within 1.6% and nine in ten within 7%, soft ones worst, but no intensity was compared with a measurement."}, "notes": ["By symmetry, the optical modes are 10Ag + 5Bg, seen in Raman spectra alone; and 4Au + 8Bu, seen in infrared spectra alone.", "Only a few kinds of bond are examined in naming a mode's motion, so it may also stretch others.", "The lines are at their harmonic, transverse frequencies. Stability away from Γ wasn't calculated. Intensities are areas, averaged over directions and for a mole of the formula as it's written. A relative one has the largest as 100, and is null where symmetry forbids the line. Brackets give the direction of the field that is absorbed. Only the main shares of the kinetic energy are given.", "The remaining notes are on the crystal's structure and ground state.", "The gap in r²SCAN is typically 20 to 30% too narrow, by our tests."], "values": {"infrared_active_lines": 12, "strongest_line_cm-1": 445, "its_intensity_km_per_mol": 451, "total_intensity_km_per_mol": 2040, "highest_polar_longitudinal_frequency_cm-1": 648, "lines": [{"frequency_cm-1": 80, "symmetry": "Bg", "relative_intensity": null, "raman_active": true, "kinetic_energy": "K 82%, Zn 15%"}, {"frequency_cm-1": 100, "symmetry": "Bg", "relative_intensity": null, "raman_active": true, "kinetic_energy": "Zn 70%, K 17%"}, {"frequency_cm-1": 105, "symmetry": "Au (∥ b)", "relative_intensity": 5, "raman_active": false, "kinetic_energy": "K 72%, Zn 22%"}, {"frequency_cm-1": 116, "symmetry": "Ag", "relative_intensity": null, "raman_active": true, "kinetic_energy": "K 49%, Zn 46%"}, {"frequency_cm-1": 121, "symmetry": "Bu (⊥ b)", "relative_intensity": 16, "raman_active": false, "kinetic_energy": "K 71%"}, {"frequency_cm-1": 145, "symmetry": "Ag", "relative_intensity": null, "raman_active": true, "kinetic_energy": "K 43%, O 29%, Zn 28%"}, {"frequency_cm-1": 160, "symmetry": "Bu (⊥ b)", "relative_intensity": 18, "raman_active": false, "kinetic_energy": "K 70%, Zn 21%"}, {"frequency_cm-1": 176, "symmetry": "Ag", "relative_intensity": null, "raman_active": true, "kinetic_energy": "K 78%"}, {"frequency_cm-1": 196, "symmetry": "Ag", "relative_intensity": null, "raman_active": true, "kinetic_energy": "Zn 65%, O 19%, K 16%"}, {"frequency_cm-1": 235, "symmetry": "Au (∥ b)", "relative_intensity": 20, "raman_active": false, "kinetic_energy": "O 63%, Zn 20%, Li 16%"}, {"frequency_cm-1": 236, "symmetry": "Ag", "relative_intensity": null, "raman_active": true, "kinetic_energy": "O 60%, Zn 28%"}, {"frequency_cm-1": 241, "symmetry": "Bu (⊥ b)", "relative_intensity": 51, "raman_active": false, "kinetic_energy": "O 66%, Zn 29%"}, {"frequency_cm-1": 281, "symmetry": "Bu (⊥ b)", "relative_intensity": 20, "raman_active": false, "kinetic_energy": "O 60%, Li 24%", "motion": "stretches Zn–O"}, {"frequency_cm-1": 299, "symmetry": "Ag", "relative_intensity": null, "raman_active": true, "kinetic_energy": "O 63%, Li 33%"}, {"frequency_cm-1": 303, "symmetry": "Bg", "relative_intensity": null, "raman_active": true, "kinetic_energy": "O 90%"}, {"frequency_cm-1": 378, "symmetry": "Bu (⊥ b)", "relative_intensity": 41, "raman_active": false, "kinetic_energy": "O 70%, Zn 19%", "motion": "stretches Zn–O"}, {"frequency_cm-1": 399, "symmetry": "Ag", "relative_intensity": null, "raman_active": true, "kinetic_energy": "O 51%, Li 49%"}, {"frequency_cm-1": 411, "symmetry": "Bu (⊥ b)", "relative_intensity": 8, "raman_active": false, "kinetic_energy": "O 52%, Li 37%", "motion": "stretches Zn–O"}, {"frequency_cm-1": 441, "symmetry": "Bg", "relative_intensity": null, "raman_active": true, "kinetic_energy": "O 86%", "motion": "stretches Zn–O"}, {"frequency_cm-1": 444, "symmetry": "Ag", "relative_intensity": null, "raman_active": true, "kinetic_energy": "O 68%, Li 17%"}, {"frequency_cm-1": 445, "symmetry": "Au (∥ b)", "relative_intensity": 100, "raman_active": false, "kinetic_energy": "O 87%", "motion": "stretches Zn–O"}, {"frequency_cm-1": 468, "symmetry": "Bu (⊥ b)", "relative_intensity": 74, "raman_active": false, "kinetic_energy": "Li 68%, O 31%", "motion": "stretches Li–O"}, {"frequency_cm-1": 516, "symmetry": "Ag", "relative_intensity": null, "raman_active": true, "kinetic_energy": "Li 86%", "motion": "stretches Li–O"}, {"frequency_cm-1": 551, "symmetry": "Au (∥ b)", "relative_intensity": 48, "raman_active": false, "kinetic_energy": "Li 77%, O 22%", "motion": "stretches Li–O"}, {"frequency_cm-1": 555, "symmetry": "Bu (⊥ b)", "relative_intensity": 51, "raman_active": false, "kinetic_energy": "O 53%, Li 43%", "motion": "stretches Li–O and Zn–O"}, {"frequency_cm-1": 568, "symmetry": "Ag", "relative_intensity": null, "raman_active": true, "kinetic_energy": "O 84%", "motion": "stretches Zn–O"}, {"frequency_cm-1": 603, "symmetry": "Bg", "relative_intensity": null, "raman_active": true, "kinetic_energy": "Li 91%", "motion": "stretches Li–O"}]}, "structure": {"cell": {"a": 10.758, "b": 3.331, "c": 8.196, "beta": 120.06}, "sites": [["K", "4i", 0.163, 0, 0.1305], ["Li", "4i", 0.3411, 0, 0.555], ["Zn", "4i", 0.0441, 0, 0.6827], ["O", "4i", 0.1617, 0, 0.5616], ["O", "4i", 0.4626, 0, 0.1946]], "relaxed_in": "r²SCAN", "starting_structure": "a calculated one from the Materials Project"}, "ground_state": {"method": "r²SCAN", "program": "dft", "energy_above_hull_meV_per_atom": 0, "magnetic_order": "none"}, "notes_on_the_results": {"notes": ["The Born charges, as means over directions and each element's atoms, are 1.19 for K, 0.92 for Li, 1.76 for Zn and −1.94 for O. A line's dipole needn't follow from the mean Born charges, since their principal values run from 1.37 to 2.18 for Zn and from −2.55 to −1.50 for O."]}, "run_times": {"this_property": ["r²SCAN DFPT Γ-point phonons, permittivity and Born charges with their ground state (10 atoms, 108 k-points, further k-points of its own for the field's response): 21 s on 16 vCPUs (AMD EPYC)."]}}